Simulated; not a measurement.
{"formula": "La2S3", "space_group": "C2/m", "property": "band gap", "method": {"name": "HSE06, without phonons or spin–orbit coupling, but for the values that name the coupling", "program": "dft", "known_error": "In our tests on 150 semiconductors to which it gave 1 to 4 eV, HSE06 missed the measured gap by 0.3 eV on average, and was up to about 1 eV too narrow in ionic ones."}, "notes": ["Coordinates of k are in the reciprocal axes of the conventional cell."], "values": {"band_gap_eV": 2.93, "gap_type": "direct", "valence_top_at": "zone-boundary point k = (0, 1, 0)", "conduction_bottom_at": "zone-boundary point k = (0, 1, 0)", "least_direct_gap_eV": 2.93, "band_gap_with_spin_orbit_eV": 2.92}, "measured": ["Measured on La2S3 (phase not stated): band gap 2.8 eV.", "Measured on La2S3 (phase not stated): band gap 2.91 eV.", "Measured on La2S3 (γ, Th3P4-defect structure, I-43d): optical gap 2.9 eV.", "Measured on La2S3 (γ, Th3P4-defect structure, I-43d): optical gap 2.8 eV."], "structure": {"cell": {"a": 7.351, "b": 12.686, "c": 7.096, "beta": 109.52}, "sites": [["La", "2a", 0, 0, 0], ["La", "2d", 0, 0.5, 0.5], ["La", "4g", 0, 0.3284, 0], ["S", "4i", 0.278, 0, 0.7696], ["S", "8j", 0.2482, 0.3424, 0.7669]], "relaxed_in": "r²SCAN+rVV10", "starting_structure": "a calculated one from the Alexandria database"}, "ground_state": {"method": "r²SCAN+rVV10", "program": "dft", "energy_above_hull_meV_per_atom": 164, "band_gap_eV": 2.41, "magnetic_order": "none"}, "notes_on_the_results": {"notes": ["The gap with spin–orbit coupling is HSE06's, less the 0.01 eV that the coupling takes from the gap in r²SCAN on this structure.", "The remaining notes are on the crystal's structure and ground state.", "The crystal lies 164 meV per atom above another structure of this formula, a measured one (COD 1527122) in space group Pnma."]}, "run_times": {"this_property": ["HSE06 single point with band energies (10 atoms, 36 k-points, bands at 5 k-points): 14 s on 16 vCPUs (Intel Xeon).", "r²SCAN single point, 2 runs (10 atoms): 4 s (36 k-points) and 9 s (150 k-points) on 4 vCPUs (AMD EPYC).", "r²SCAN single point with band energies (10 atoms, 36 k-points, bands at 84 k-points): 15 s on 16 vCPUs (Intel Xeon).", "r²SCAN single point with band energies (10 atoms, 36 k-points, bands at 27 k-points): 7 s on 4 vCPUs (AMD EPYC).", "r²SCAN+SOC single point with band energies (10 atoms, 36 k-points, with a search for the band edges over many further k-points): 18 s on 16 vCPUs (Intel Xeon).", "Together these used 14 vCPU-minutes.", "Of these, the runs added for a study of the band edges with spin–orbit coupling (methods run: r²SCAN, r²SCAN+SOC) used 10 vCPU-minutes.", "A calculation may also rest on runs that weren't added for it."]}}